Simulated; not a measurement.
{"formula": "CsNdNb2O7", "space_group": "Pmc2_1", "property": "dielectric response", "method": {"name": "r²SCAN perturbation theory, at 0 K", "program": "our DFT code", "known_error": "In our tests against measurements, in r²SCAN, electronic permittivities under 5, in transition metals' compounds, were typically 10% off (4 crystals), and static ones from 20 to 40 were 16% off (20, mostly measured at room temperature); in oxides with 4f in the core, three electronic ones were within 7% and four static ones under 30 were 1 to 22% off."}, "notes": ["The indices and the reflectance, at normal incidence, hold well below the gap and above the vibrations, and the polarisability is by Clausius and Mossotti's relation. A single permittivity is a mean over directions, and the single index and the reflectance follow from the mean electronic permittivity. The principal indices are listed lowest first, and the birefringence is their spread.", "Tensors have x along a and y in the plane of a and b, and a Born tensor is that of the atom at its site's listed position, with a row for each direction of the field. An element's sites are numbered in the structure's order.", "The listed frequencies are harmonic, at Γ and transverse, with each degenerate set given once. Stability away from Γ wasn't calculated.", "The static permittivity is for a cell that keeps its shape, so it leaves out any part from a piezoelectric strain.", "The remaining notes are on the crystal's structure and ground state.", "Nd is calculated as trivalent, with its 4f electrons held in the core, so their moment and levels are left out. Its PAW file is pslibrary's, regenerated with an added f projector that was set by agreement with VASP.", "The gap in r²SCAN is usually too narrow, but the 4f levels that are left out, above all Pr's and Tb's, can really lie inside a wide gap, and make the real one narrower still."], "values": {"static_permittivity": 23.1, "electronic_permittivity": 4.19, "ionic_permittivity": 18.9, "refractive_index": 2.05, "principal_refractive_indices": [1.958, 2.08, 2.103], "birefringence": 0.145, "reflectance_below_the_gap": 0.118, "electronic_polarisability_Å3_per_formula_unit": 20.8, "static_permittivity_tensor": [[14.0, 0, 0], [0, 28.6, 0], [0, 0, 26.8]], "electronic_permittivity_tensor": [[3.83, 0, 0], [0, 4.42, 0], [0, 0, 4.32]], "born_charges_e": [{"site": "Cs", "mean": 1.53, "tensor": [[1.9, 0, 0], [0, 1.39, -0.02], [0, -0.01, 1.31]]}, {"site": "Nd", "mean": 3.79, "tensor": [[3.09, 0, 0], [0, 4.26, -0.25], [0, -0.22, 4.01]]}, {"site": "Nb", "mean": 6.17, "tensor": [[4.92, -0.26, 0.17], [0.2, 6.9, 0.63], [0.01, -0.43, 6.67]]}, {"site": "O1", "mean": -2.64, "tensor": [[-2.74, 0, 0], [0, -2.64, 0.14], [0, 0.36, -2.53]]}, {"site": "O2", "mean": -1.94, "tensor": [[-3.4, 0.36, 0.02], [0.48, -1.27, -0.07], [0, 0.02, -1.16]]}, {"site": "O3", "mean": -2.78, "tensor": [[-1.2, -0.25, 0.02], [-0.26, -3.59, -1.81], [0.17, -2.04, -3.55]]}, {"site": "O4", "mean": -2.78, "tensor": [[-1.45, -0.08, -0.28], [-0.13, -3.55, -1.43], [-0.3, -1.31, -3.36]]}], "infrared_active_frequencies_cm-1": [48, 59, 62, 82, 87, 102, 117, 128, 131, 137, 148, 149, 156, 164, 171, 181, 189, 194, 207, 212, 216, 227, 253, 254, 266, 300, 309, 339, 343, 351, 355, 355, 363, 443, 444, 451, 481, 483, 497, 524, 547, 568, 579, 583, 788, 864, 894, 942], "permittivity_that_each_adds": [0.34, 0.15, 2.43, 0.0, 0.0, 0.0, 0.52, 0.47, 0.12, 0.01, 0.03, 0.0, 0.03, 0.05, 0.0, 0.5, 0.03, 0.03, 3.3, 0.04, 4.24, 0.07, 1.46, 0.0, 1.62, 1.06, 0.2, 0.07, 0.01, 0.26, 0.01, 0.12, 0.0, 0.07, 0.0, 0.24, 0.02, 0.26, 0.0, 0.05, 0.11, 0.42, 0.0, 0.37, 0.04, 0.19, 0.0, 0.0], "other_optical_frequencies_cm-1": [41, 102, 128, 154, 165, 218, 227, 314, 349, 365, 391, 445, 548, 773, 879], "highest_polar_longitudinal_frequency_cm-1": 942}, "measured": ["The measured static permittivity is about 55, at room temperature, by impedance spectroscopy, on a dense polycrystal (Asaki et al., arXiv:2008.00194, 2020).", "A static permittivity can change greatly with temperature where a phonon is soft.", "Measured: static permittivity 55 (n=2 Dion-Jacobson layered perovskite, polar orthorhombic P21am, ceramic, 300 K, impedance spectroscopy)."], "structure": {"cell": {"a": 11.315, "b": 5.441, "c": 5.48}, "sites": [["Cs", "2a", 0, 0.2378, 0], ["Nd", "2b", 0.5, 0.2502, 0.0234], ["Nb", "4c", 0.2985, 0.249, 0.4875], ["O", "2b", 0.5, 0.1774, 0.4601], ["O", "4c", 0.1445, 0.2993, 0.4954], ["O", "4c", 0.3098, 0.0531, 0.1742], ["O", "4c", 0.3556, 0.4674, 0.7571]], "relaxed_in": "r²SCAN", "starting_structure": "a measured one from the Crystallography Open Database"}, "ground_state": {"method": "r²SCAN", "program": "our DFT code", "energy_above_hull_meV_per_atom": 13, "magnetic_order_without_4f_moments": "none"}, "notes_on_the_results": {"notes": ["Of the 18.9 that the ions add to the mean permittivity, 4.24 comes from the vibration at 216 cm⁻¹ (kinetic energy 74% O and 22% Nb), 3.30 from that at 207 cm⁻¹ (73% O and 24% Nb) and 2.43 from that at 62 cm⁻¹ (74% Cs and 12% O). The lowest vibration that adds 0.1 or more is at 48 cm⁻¹ (76% Cs and 10% Nd), and adds 0.34. The polar vibrations' mean frequency, weighted by what each adds and taken over inverse squares, is 128 cm⁻¹.", "The lowest optical vibration's kinetic energy is 99% Cs, and the highest one's 85% O and 15% Nb."]}, "run_times": {"this_property": ["Our DFT code, r²SCAN DFPT Γ-point phonons, permittivity and Born charges with their ground state (22 atoms, 36 k-points, 144-point k-mesh for the field's response in a reduced basis): 6.1 min on 16 vCPUs (AMD EPYC)."]}}